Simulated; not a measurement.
{"material": "amorphous Ta₈₆Ge₁₄ oxide", "family": "optical oxide films and glasses", "design": {"base": "Ta", "second": "Ge", "second_percent": 14, "third": null, "third_percent": 0, "fourth": null, "fourth_percent": 0}, "nominal_atomic_percent": {"Ge": 4.08, "O": 70.85, "Ta": 25.07}, "method": "One cell of this glass, which learned potentials quenched from the melt and DFT then relaxed. One cell's values scatter about the glass's. Springs kept the hot anions from pairing. So fast a quench leaves more disorder than a real glass has, and the composition may really crystallise or unmix. VASP then calculated the cells in r²SCAN+rVV10 at one k-point, without spin. A cell counts as relaxed if no force is over 0.15 eV/Å. A learned potential proposes how the ions follow a strain or a field, and directions in which it slides are pinned. That can leave one cell's modulus a fifth too high. The moduli are Voigt's averages, an upper bound. Neighbours are counted within 1.32 times the cation's usual distance to its three nearest anions, and their means are over the cations. The mean bond length averages each kind of bond's median. The formation energy is from the elements' crystals and molecules, whose runs had their own cutoff and k-meshes, with no correction. The electrons' responses are plain r²SCAN's. The spectrum is of independent electrons on a finer mesh, with the empty bands raised by HSE06's shift. Tauc's line is fitted where α is 30,000 to 200,000 per cm, and no gap is given where it ends well below the cells' lowest transitions. The index is at 633 nm, from ε∞ in a finite field, with that spectrum's dispersion.", "check_against_measurements": {"summary": "Against measurements on dense films and bulk glasses of oxides and oxynitrides, this method's mean error, and its root-mean-square error in a change, were: density 1% low and 5% (45 cases); Young's modulus 18% low and 21% (29 cases); index 1% high and 3% (34 cases); dielectric constant κ 3% low and 37% (76 cases); Tauc gap 13% low and 23% (31 cases, and 1 with no value). Over amorphous materials of all sorts, they were 1% high and 2% for 50 bond lengths, and 1% high and 13% for 53 coordination numbers. No formation energy or thermal conductivity was compared.", "properties": {"density": {"bar": "met", "least_change_taken_as_resolved": "12%"}, "Young's modulus": {"bar": "missed, with an error in a change of 21% (23% among films), against a bar of 11% and 64% for predicting no change", "least_change_taken_as_resolved": "26%"}, "refractive index": {"bar": "missed, with an error in a change of 4.1% among films, against a bar of 3.5% and 19% for predicting no change", "least_change_taken_as_resolved": "7%"}, "dielectric constant κ": {"bar": "missed, with an error in a change of 37% (45% among films), against a bar of 15% and 90% for predicting no change", "least_change_taken_as_resolved": "57%"}, "Tauc gap": {"bar": "missed, with an error in a change of 23%, against a bar of 9% and 39% for predicting no change", "least_change_taken_as_resolved": "26%"}, "mean bond length": {"bar": "missed, with an error in a change of 2.7% among films, against a bar of 2% and 22% for predicting no change", "least_change_taken_as_resolved": "4%"}, "mean coordination number": {"bar": "missed, with an error in a change of 13% (15% among films), against a bar of 10% and 69% for predicting no change", "least_change_taken_as_resolved": "17%"}}}, "atoms_in_the_cell": {"Ge": 4, "O": 73, "Ta": 26}, "density_g_per_cm3": 7.241, "youngs_modulus_gpa": 99.099, "mean_coordination": 5.533, "mean_bond_length_angstrom": 1.94, "formation_energy_ev_per_atom": -2.877, "bulk_modulus_gpa": 68.48, "shear_modulus_gpa": 39.362, "failures": [], "structure_from_the_learned_potential": {"cubic_cell_side_angstrom": 11.317, "positions_angstrom": {"Ge": [[9.461, 9.308, 7.738], [0.241, 1.639, 3.865], [6.399, 9.085, 2.546], [3.393, 6.86, 10.289]], "O": [[1.642, 4.334, 4.487], [5.454, 1.759, 7.969], [8.424, 8.169, 8.504], [2.547, 9.536, 4.726], [5.872, 4.468, 2.325], [0.304, 10.874, 6.162], [9.083, 2.245, 1.733], [2.603, 1.571, 10.436], [1.257, 0.331, 3.343], [6.462, 10.206, 1.221], [0.456, 2.749, 2.44], [8.748, 2.244, 6.657], [11.15, 9.242, 0.553], [3.406, 5.693, 2.809], [2.589, 5.416, 6.727], [11.279, 1.078, 7.993], [10.076, 6.44, 4.183], [9.02, 10.837, 6.967], [6.745, 4.529, 6.353], [1.21, 8.273, 2.483], [0.686, 3.499, 10.864], [3.73, 7.941, 6.135], [8.015, 8.448, 2.715], [7.767, 6.234, 10.356], [7.925, 3.354, 4.024], [3.859, 0.685, 1.724], [5.766, 1.88, 5.304], [5.011, 5.826, 5.025], [6.281, 1.844, 2.527], [8.573, 6.428, 6.335], [10.615, 9.944, 8.98], [7.29, 0.824, 9.807], [6.424, 9.329, 9.487], [7.359, 3.569, 8.897], [5.143, 6.935, 10.348], [4.437, 10.03, 10.696], [1.53, 9.149, 7.316], [10.227, 1.272, 10.51], [2.774, 0.42, 7.642], [11.056, 4.699, 6.254], [10.1, 7.083, 1.478], [0.958, 5.445, 1.855], [2.271, 10.249, 1.224], [8.342, 5.067, 1.996], [4.929, 10.543, 6.756], [5.15, 0.991, 10.888], [3.037, 7.66, 8.799], [0.966, 7.303, 5.521], [4.52, 3.445, 9.926], [6.105, 6.799, 7.742], [3.56, 2.852, 3.387], [7.198, 6.3, 3.967], [2.513, 5.323, 9.911], [2.998, 3.636, 1.002], [5.493, 10.092, 3.669], [0.145, 6.447, 10.621], [10.342, 8.475, 6.465], [10.01, 1.032, 4.463], [0.559, 2.205, 5.551], [8.558, 10.271, 10.997], [7.095, 3.321, 0.051], [6.096, 8.315, 5.458], [5.419, 7.643, 2.298], [1.296, 3.721, 8.306], [1.608, 10.685, 9.988], [3.182, 2.688, 6.37], [10.973, 9.605, 3.824], [9.836, 4.734, 8.961], [2.499, 7.429, 0.319], [3.889, 0.356, 4.807], [10.998, 0.295, 1.221], [9.68, 3.944, 0.084], [0.431, 6.504, 7.929]], "Ta": [[6.649, 6.529, 5.856], [8.853, 6.692, 2.782], [6.715, 7.485, 9.313], [4.495, 9.53, 5.291], [0.676, 10.159, 2.2], [4.264, 1.148, 6.621], [0.776, 9.251, 5.271], [5.242, 5.959, 3.175], [3.234, 11.274, 11.287], [1.205, 10.885, 8.168], [0.701, 7.144, 1.076], [4.575, 1.353, 3.261], [10.17, 0.96, 6.423], [10.443, 6.427, 6.058], [1.6, 3.779, 6.39], [6.072, 2.337, 9.702], [10.68, 2.398, 0.639], [6.393, 10.725, 10.742], [0.311, 5.181, 9.288], [7.485, 3.26, 2.045], [2.188, 4.273, 2.733], [7.287, 2.95, 5.675], [8.365, 4.475, 10.192], [2.333, 7.236, 7.118], [2.695, 3.433, 10.551], [10.297, 10.639, 10.832]]}}, "structure_relaxed_by_dft": {"cubic_cell_side_angstrom": 11.222, "positions_angstrom": {"Ge": [[9.368, 9.273, 7.661], [0.264, 1.68, 3.825], [6.466, 9.133, 2.579], [3.335, 6.808, 10.279]], "O": [[1.826, 4.257, 4.409], [5.761, 1.774, 7.599], [8.35, 8.112, 8.418], [2.521, 9.413, 4.641], [6.103, 4.441, 2.263], [0.326, 10.778, 6.129], [9.061, 2.217, 1.887], [2.262, 1.461, 10.608], [1.275, 0.36, 3.323], [6.602, 10.29, 1.276], [0.498, 2.747, 2.371], [8.771, 2.282, 6.714], [11.094, 9.16, 0.547], [3.496, 5.59, 2.493], [2.66, 5.373, 6.762], [0.052, 1.112, 7.945], [10.144, 6.535, 4.246], [8.928, 10.802, 6.916], [6.36, 4.56, 6.286], [1.077, 8.199, 2.599], [0.457, 3.566, 10.745], [3.762, 7.897, 6.147], [8.056, 8.491, 2.868], [7.694, 6.182, 10.194], [7.8, 3.219, 4.496], [3.977, 0.634, 1.6], [5.705, 1.846, 5.194], [4.898, 5.914, 4.786], [6.344, 1.819, 2.541], [8.465, 6.293, 6.275], [10.575, 9.854, 8.887], [7.216, 0.916, 9.922], [6.291, 9.313, 9.304], [7.265, 3.46, 8.458], [5.096, 6.838, 10.287], [4.497, 9.72, 10.965], [1.549, 9.076, 7.197], [10.102, 1.198, 10.386], [2.833, 0.447, 7.644], [11.045, 4.627, 6.218], [9.929, 7.065, 1.421], [0.926, 5.415, 1.881], [2.248, 10.126, 1.335], [8.651, 4.903, 2.353], [4.927, 10.439, 6.708], [4.873, 0.793, 10.361], [2.999, 7.677, 8.812], [1.008, 7.206, 5.521], [4.188, 3.144, 9.399], [5.999, 6.82, 7.624], [3.618, 2.787, 3.199], [7.17, 6.27, 3.893], [2.436, 5.312, 9.868], [2.857, 3.635, 0.767], [5.456, 10.164, 3.614], [0.075, 6.446, 10.546], [10.249, 8.41, 6.405], [9.922, 1.12, 4.428], [0.622, 2.19, 5.514], [8.444, 10.025, 10.778], [6.634, 3.504, 10.859], [6.07, 8.298, 5.293], [5.502, 7.689, 2.203], [1.372, 3.652, 8.342], [1.743, 10.389, 9.857], [3.222, 2.684, 6.361], [10.768, 9.635, 3.835], [9.728, 4.721, 8.799], [2.445, 7.418, 0.4], [3.784, 0.342, 4.764], [10.812, 0.286, 1.23], [9.274, 3.716, 11.198], [0.413, 6.502, 7.872]], "Ta": [[6.537, 6.477, 5.752], [8.892, 6.699, 2.897], [6.62, 7.46, 9.208], [4.462, 9.465, 5.224], [0.599, 10.109, 2.237], [4.267, 1.114, 6.476], [0.752, 9.127, 5.196], [5.28, 5.952, 2.97], [3.165, 10.995, 11.19], [1.244, 10.801, 8.072], [0.652, 7.111, 1.117], [4.651, 1.268, 3.177], [10.127, 1.01, 6.376], [10.368, 6.358, 6.147], [1.672, 3.802, 6.28], [5.928, 2.318, 9.57], [10.503, 2.355, 0.622], [6.312, 10.6, 10.671], [0.277, 5.155, 9.263], [7.643, 3.254, 2.672], [2.249, 4.174, 2.544], [6.989, 2.858, 6.296], [8.147, 4.394, 9.909], [2.353, 7.201, 7.117], [2.47, 3.259, 10.193], [10.168, 10.498, 10.721]]}}, "run_times": ["melt and quench on the learned potential PET-MAD-S 1.6 (with VASP's single points, to correct its pressure), 6 runs (96 to 103 atoms): 6,689 to 8,883 s each on 4 vCPUs (AMD EPYC).", "r²SCAN+rVV10 relaxation in VASP, 6 runs (96 to 103 atoms): 1,375 to 3,792 s each on 16 vCPUs (AMD EPYC).", "r²SCAN response to a field in VASP, 4 runs (96 to 103 atoms): 1,722 to 3,250 s each on 16 vCPUs (AMD EPYC, Intel Xeon).", "r²SCAN response to a field in VASP (again, by damped steps, as the Born charges had missed their sum rule), 2 runs (96 to 103 atoms): 1,772 to 4,249 s each on 16 vCPUs (AMD EPYC, Intel Xeon).", "r²SCAN+rVV10 force constants in VASP, 4 runs (96 to 103 atoms): 1,149 to 1,497 s each on 16 vCPUs (AMD EPYC, Intel Xeon).", "r²SCAN+rVV10 elastic constants in VASP, 6 runs (96 to 103 atoms): 1,519 to 2,651 s each on 16 vCPUs (AMD EPYC, Intel Xeon).", "HSE06 levels in VASP, 4 runs (96 to 103 atoms): 270 to 403 s each on 16 vCPUs (AMD EPYC, Intel Xeon).", "r²SCAN optical spectrum in VASP, 4 runs (96 to 103 atoms): 629 to 1,056 s each on 16 vCPUs (AMD EPYC, Intel Xeon)."]}